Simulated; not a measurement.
{"material": "amorphous Hf₅₃Zr₄₇ oxynitride with 25% N", "nominal_atomic_percent": {"Hf": 19.08, "N": 16.0, "O": 48.0, "Zr": 16.92}, "how_its_cells_were_made": "The learned potential PET-MAD-S 1.6 cooled 6 melts of about 100 atoms (starting temperature 4300 to 4500 K) at 95 to 290 K/ps, with its pressure corrected to DFT's, to 45% of their starting temperature, and then to 300 K in a few ps. VASP, in r²SCAN+rVV10 without spin, then relaxed each glass's atoms and volume at 0 K. Springs kept the hot anions from pairing. So fast a quench leaves more disorder than a real glass has, and the composition may really crystallise or unmix.", "cell": "Number 4 of 6. One cell's values scatter about the glass's.", "atoms_in_the_cell": {"Hf": 19, "N": 16, "O": 48, "Zr": 17}, "structure": {"method": "A learned potential's quench, last relaxed in r²SCAN+rVV10 by our DFT code.", "cubic_cell_side_angstrom": 10.897, "positions_angstrom": {"Hf": [[8.09, 7.78, 7.01], [0.33, 2.64, 0.36], [4.23, 6.16, 10.16], [9.97, 7.13, 4.44], [3.69, 1.79, 6.02], [10.81, 6.38, 8.11], [7.46, 6.28, 9.69], [7.76, 1.11, 1.18], [2.09, 2.23, 3.33], [1.24, 0.67, 8.98], [6.87, 2.41, 4.25], [9.91, 3.39, 3.35], [2.91, 8.67, 8.08], [3.24, 0.38, 0.38], [10.77, 10.74, 1.5], [6.03, 9.43, 10.16], [1.97, 5.28, 5.25], [8.83, 9.85, 9.51], [4.91, 10.74, 3.29]], "N": [[3.95, 5.93, 5.67], [9.39, 7.83, 2.46], [7.68, 5.5, 0.76], [6.96, 0.39, 8.89], [1.34, 9.45, 2.11], [8.35, 10.01, 7.16], [7.66, 10.13, 0.34], [6.22, 4.23, 5.42], [0.73, 2.74, 9.29], [4.54, 5.44, 1.42], [9.49, 6.19, 6.34], [1.26, 0.81, 0.22], [1.25, 4.85, 7.24], [7.08, 5.9, 7.68], [0.73, 3.52, 4.62], [7.61, 8.24, 9.15]], "O": [[10.46, 9.42, 10.79], [7.0, 3.0, 7.89], [10.18, 0.35, 8.65], [5.74, 3.44, 2.83], [4.77, 9.46, 8.49], [4.67, 9.85, 0.8], [5.48, 6.74, 3.62], [6.14, 9.0, 2.74], [10.19, 1.09, 6.18], [2.95, 8.58, 6.04], [3.11, 7.38, 0.63], [4.97, 1.53, 4.52], [9.12, 10.88, 2.63], [3.67, 1.65, 9.83], [8.74, 3.14, 5.01], [3.25, 3.4, 4.73], [6.14, 8.18, 6.51], [10.5, 4.18, 1.48], [9.55, 5.4, 3.45], [1.44, 7.49, 9.02], [1.94, 1.9, 7.21], [8.34, 8.32, 4.92], [6.38, 2.27, 0.12], [2.41, 0.51, 4.62], [3.7, 8.74, 3.37], [10.85, 9.24, 4.87], [9.57, 1.49, 0.38], [4.02, 6.8, 8.31], [0.25, 1.72, 2.64], [4.15, 3.4, 7.57], [9.52, 6.03, 9.58], [9.45, 3.32, 7.56], [5.65, 4.79, 9.78], [1.07, 6.97, 4.67], [1.44, 10.09, 7.52], [8.17, 2.71, 2.53], [2.44, 9.81, 9.89], [2.64, 4.9, 10.22], [2.11, 3.29, 1.56], [5.13, 10.02, 5.16], [10.1, 8.28, 7.81], [4.81, 0.92, 7.36], [7.17, 1.08, 5.88], [5.71, 7.48, 10.81], [2.7, 5.45, 3.3], [6.65, 0.67, 2.87], [3.5, 1.02, 2.27], [0.66, 6.54, 0.88]], "Zr": [[4.69, 7.92, 5.15], [1.3, 8.35, 0.2], [9.54, 6.05, 1.42], [10.42, 10.03, 6.67], [4.73, 4.87, 3.86], [8.14, 4.52, 6.52], [8.1, 9.21, 3.05], [2.33, 3.72, 8.61], [2.29, 5.31, 1.41], [1.84, 9.37, 4.14], [8.38, 1.4, 7.44], [6.18, 10.27, 6.95], [5.2, 5.12, 7.07], [6.19, 4.19, 0.98], [4.84, 7.66, 1.89], [5.66, 2.03, 8.98], [0.2, 2.88, 6.51]]}}, "density": {"method": "The volume that VASP's r²SCAN+rVV10 gave after the learned potential's quench.", "known_error": "It was 4% from the measured density (root mean square) in 45 oxide glasses and dense films.", "g_per_cm3": 7.62}, "thermal_conductivity": {"method": "Calculated by the harmonic theory of Allen and Feldman, in r²SCAN+rVV10 without spin, by our plane-wave PAW DFT code. That relaxed the cell's atoms again at its volume, to 0.003 eV/Å, and found its force constants by perturbation theory, at 500 eV and Γ. They were interpolated to 4×4×4 wavevectors, with the long-ranged forces of the Born charges. A mode's diffusivity sums its couplings to the others by the heat flux, and we gave that sum's delta function a Gaussian's standard deviation of 1.1 meV, which is four spacings of the lower half of the modes. The modes have Bose–Einstein statistics, and the structure is frozen at every temperature. Anharmonicity, the long free paths of sound waves, any electrons' heat and a film's interfaces are left out.", "known_error": "It usually reads low, and it failed its check on films. For about 55 bulk oxide glasses at room temperature, it gave a median 0.8 of the measured value, and 0.65 to 1.1 for eight in ten. About a quarter of those were measured as diffusivities, which we multiplied by our own heat capacities. For 19 oxide and nitride films the median was 0.8 too, but that range was 0.5 to 1.6, and it predicted the changes between one laboratory's films no better than assuming none. In–Zn and In–Ga–Zn oxides read 0.45 to 0.75, and no oxide of Hf or Zr could be checked. Other temperatures are nearly unchecked, and the cold values can be much lower still, as Si₃N₄'s was at 100 K.", "at_300_k_w_per_m_k": 0.848, "along_x_y_and_z_at_300_k_w_per_m_k": [0.875, 0.814, 0.857], "by_temperature_w_per_m_k": {"100 K": 0.419, "150 K": 0.582, "200 K": 0.701, "250 K": 0.787, "300 K": 0.848, "400 K": 0.924, "500 K": 0.966, "600 K": 0.991}}, "dielectric_response": {"method": "Perturbation theory in r²SCAN+rVV10 by our DFT code, on a shifted 2×2×2 mesh, with the ions' part from the harmonic modes at Γ. One soft mode can dominate that part in a cell.", "known_error": "These weren't themselves checked against measurements. In 356 oxide cells both constants were a median 2% above those of a method in VASP, whose static constant erred by about 25% against measured oxides. That one was 1.6 to 1.8 times too high for five of nine films with much La or Zr, and only 0.4 to 0.6 of the four highest measured constants, those of Nb₂O₅, SrTa₂O₆, LaLuO₃ and a bismuth borate.", "electronic_dielectric_constant": 5.32, "static_dielectric_constant": 24.3, "mean_born_charges_e": {"Hf": 5.01, "N": -3.25, "O": -2.68, "Zr": 5.03}}, "notes_on_the_results": {"remarks": ["2 of the 6 melts showed Bragg peaks at first, and ended amorphous only when cooled again, faster."]}, "run_times": ["r²SCAN+rVV10 relaxation, perturbation theory with a field and Allen–Feldman sums in our DFT code (100 atoms): 704 s on 16 vCPUs (AMD EPYC)."]}